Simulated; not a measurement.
{"material": "amorphous Si₀.₇Zr₀.₃O₂ on monolayer MoS₂", "family": "amorphous insulators on monolayer channels", "design": {"channel": "MoS2", "host": "Si", "guest": "Zr", "share": 0.3, "nitrogen": 0}, "what": "one periodic stack of amorphous Si₀.₇Zr₀.₃O₂ and monolayer MoS₂, with two interfaces", "formula": "Mo12Zr12H8O84S24Si28", "method": "A stack is periodic, with one perfect trigonal prismatic sheet of 12 formula units between the two faces of a film of the insulator. The film was melted and quenched alone by the learned potential PET-MAD, with every mass set to 25 u, and four hydrogens on each face, which extra anions balance (two H₂O in an oxide). Restraints kept it within 21 Å, the anions apart, and each hydrogen on an anion near its face. That potential, with D3's dispersion, laid the sheet on the film and set the stack's height. Then r²SCAN+rVV10 relaxed its atoms for up to about eight steps at Γ, and r²SCAN at one other k-point lined up the sheet and the film's middle by the potentials at their atoms. The insulator's edges are medians over 6 cells of the glass alone, which PET-MAD quenched and r²SCAN relaxed. They are from PBE0 with 1/ε∞ of exact exchange, in one snapshot of PET-MAD's zero-point and 300 K vibrations. The sheet is cut from the 2H crystal, as r²SCAN+rVV10 relaxes that. Its edges are the free sheet's in HSE06, each moved as spin–orbit coupling moves r²SCAN's. The code is our DFT code, but for the crystal, the spin–orbit shifts and the glass's ε∞, which are VASP's.", "check_against_measurements": {"summary": "This method failed its check, against 20 barriers for holes by photoemission on MoS₂ and WS₂ of one or more layers. A change of insulator was 1.31 eV off (root mean square), where 0.5 was allowed and predicting no change gives 1.28. The values were 1.0 eV off, and the worst, one each of TiO₂ and ZnO, 2.5 eV. Three changes of channel on silica were 0.95 eV off, against 0.57. Six conduction edges by internal photoemission were from 0.4 eV too low to 1.4 eV too high. These figures are from before hydrogen was tethered to the anions in the melt. The channel's gap, which the barrier for electrons subtracts, is unchecked, as are the density, the permittivity and the bonds.", "properties": {}}, "caveats": ["The barriers rest on the dipoles of the film's faces, which the potential and the assumed amount of hydrogen set, and the standard errors leave that out. The potential feels no long-range field, and nothing keeps a film unpolarised. So a stack's barriers are for the film's middle, between faces whose own can differ by 2 eV. An insulator that is grown on a sheet may meet it quite differently, and its screening of the sheet's gap isn't included.", "A stack has a gap if r²SCAN gives it over 0.3 eV at its one k-point. The others are averaged in, and the mean is unsound if they are the majority.", "By our own rule, a cell is partly crystallised if its cations' strongest Bragg peak is over half a perfect crystal's. Glassy ones have 0.15 to 0.4 of it, and some lie between.", "The hybrid's gaps of these glasses can miss those of real films by about 2 eV either way. Silica's is 9.9 eV against a measured 8.9 (Afanas'ev and Stesmans, 2000).", "The quick quench leaves defects in some films, such as molecules of water, or silicon with under four anions."], "against_photoemission": "This very pair wasn't compared. In the check's SiO₂ on monolayer MoS₂, the insulator's conduction edge over the channel's valence edge is 1.41 eV above one group's measured value. In the check's SiO₂ on multilayer MoS₂, the insulator's conduction edge over the channel's valence edge is 0.97 eV above one group's measured value. This design may miss by another amount.", "this_stack": {"electron_barrier_ev": 2.103, "hole_barrier_ev": 4.0, "r2scan_gap_at_one_k_point_ev": 1.99}, "mean_of_all_stacks": {"electron_barrier_ev": 2.705, "hole_barrier_ev": 3.397, "percent_with_a_gap": 100.0}, "partly_crystallised": false, "strongest_bragg_peak_of_the_cations": 0.199, "closest_pair_across_without_hydrogen": {"atoms": "S–O", "angstrom": 2.95}, "hydrogens_on_no_anion": 0, "oxygens_with_two_or_more_hydrogens": 1, "silicons_with_under_four_anions": 0, "quench_ps": 13.8, "structure_from_learned_potential": {"lattice_angstrom": [[11.0, 0.0, 0.0], [-5.5, 9.526, 0.0], [0.0, 0.0, 27.176]], "sites_fractional": [["Mo", 0.1796, 0.6859, 0.0471], ["S", 0.8457, 0.3543, 0.9906], ["S", 0.8459, 0.3528, 0.1049], ["Mo", 0.3466, 0.0191, 0.0473], ["S", 0.0123, 0.6862, 0.9906], ["S", 0.0148, 0.6884, 0.1044], ["Mo", 0.1806, 0.1862, 0.0466], ["S", 0.8465, 0.8527, 0.9903], ["S", 0.8469, 0.8542, 0.1046], ["Mo", 0.3462, 0.5206, 0.0464], ["S", 0.0135, 0.1861, 0.9899], ["S", 0.014, 0.1871, 0.104], ["Mo", 0.5131, 0.853, 0.0467], ["S", 0.1778, 0.5195, 0.9898], ["S", 0.1801, 0.5197, 0.1043], ["Mo", 0.5118, 0.3523, 0.0477], ["S", 0.1799, 0.0185, 0.9899], ["S", 0.1809, 0.0211, 0.1045], ["Mo", 0.6792, 0.6875, 0.0477], ["S", 0.3475, 0.3535, 0.9896], ["S", 0.3447, 0.3534, 0.1032], ["Mo", 0.8462, 0.0193, 0.0471], ["S", 0.5145, 0.6876, 0.9896], ["S", 0.5121, 0.6881, 0.1039], ["Mo", 0.6791, 0.1862, 0.0474], ["S", 0.3458, 0.852, 0.9898], ["S", 0.347, 0.8525, 0.1042], ["Mo", 0.8463, 0.5202, 0.048], ["S", 0.513, 0.1865, 0.9903], ["S", 0.5121, 0.1863, 0.105], ["Mo", 0.0135, 0.8535, 0.0474], ["S", 0.6795, 0.5203, 0.9911], ["S", 0.6778, 0.52, 0.1051], ["Mo", 0.0128, 0.3537, 0.0471], ["S", 0.6801, 0.0203, 0.99], ["S", 0.6791, 0.0193, 0.1043], ["Zr", 0.0796, 0.6074, 0.5319], ["O", 0.8979, 0.2243, 0.8861], ["Si", 0.4061, 0.8537, 0.3612], ["O", 0.8077, 0.6063, 0.6596], ["O", 0.9191, 0.952, 0.8478], ["O", 0.0146, 0.372, 0.3771], ["O", 0.3635, 0.8916, 0.6519], ["O", 0.5262, 0.8343, 0.5905], ["O", 0.0737, 0.9817, 0.5709], ["O", 0.6549, 0.4411, 0.7809], ["Zr", 0.4439, 0.4178, 0.4865], ["Si", 0.0978, 0.6034, 0.7421], ["Si", 0.7159, 0.4384, 0.5161], ["O", 0.5408, 0.2159, 0.3663], ["Si", 0.6108, 0.8305, 0.7382], ["O", 0.7234, 0.6884, 0.8214], ["Si", 0.9649, 0.2345, 0.5339], ["Si", 0.6568, 0.3795, 0.3761], ["Zr", 0.7564, 0.4385, 0.7197], ["Si", 0.2736, 0.3686, 0.5662], ["O", 0.2865, 0.6858, 0.3726], ["Si", 0.827, 0.8486, 0.8041], ["Si", 0.4026, 0.1217, 0.3327], ["O", 0.0852, 0.0138, 0.475], ["O", 0.7628, 0.3874, 0.4179], ["O", 0.0323, 0.2334, 0.4767], ["O", 0.3217, 0.2004, 0.6612], ["O", 0.5171, 0.1399, 0.6882], ["Si", 0.338, 0.4358, 0.8553], ["O", 0.4993, 0.4398, 0.274], ["Zr", 0.9306, 0.7975, 0.6911], ["Si", 0.6529, 0.5184, 0.8305], ["Si", 0.0059, 0.0869, 0.4508], ["Si", 0.6819, 0.5222, 0.6199], ["O", 0.776, 0.9424, 0.3248], ["O", 0.6595, 0.3519, 0.2297], ["O", 0.4346, 0.1681, 0.2764], ["O", 0.0172, 0.3964, 0.5485], ["O", 0.0393, 0.5196, 0.2831], ["O", 0.0828, 0.2727, 0.3031], ["Si", 0.4736, 0.8504, 0.5376], ["O", 0.5521, 0.8161, 0.4935], ["O", 0.2838, 0.4031, 0.6247], ["Zr", 0.9189, 0.3625, 0.4417], ["Si", 0.4702, 0.9774, 0.6964], ["O", 0.2205, 0.2827, 0.8764], ["Si", 0.4959, 0.3085, 0.2401], ["O", 0.4373, 0.5677, 0.4354], ["Si", 0.3656, 0.8054, 0.7868], ["Si", 0.244, 0.2416, 0.3868], ["O", 0.3081, 0.0449, 0.5202], ["O", 0.1405, 0.6856, 0.5999], ["O", 0.2189, 0.3318, 0.7161], ["O", 0.9565, 0.6144, 0.7358], ["O", 0.8985, 0.5745, 0.2128], ["O", 0.0782, 0.7876, 0.514], ["O", 0.0694, 0.1472, 0.3947], ["O", 0.3209, 0.4888, 0.5237], ["O", 0.5695, 0.6764, 0.3543], ["Si", 0.6242, 0.8062, 0.3137], ["Si", 0.1992, 0.7675, 0.6503], ["O", 0.6513, 0.5291, 0.4941], ["O", 0.4452, 0.5346, 0.1932], ["Si", 0.1549, 0.3641, 0.7645], ["O", 0.494, 0.4563, 0.8512], ["Zr", 0.6601, 0.8061, 0.6304], ["O", 0.4041, 0.2851, 0.1928], ["Zr", 0.3402, 0.6798, 0.4515], ["O", 0.5962, 0.9337, 0.6952], ["O", 0.1295, 0.556, 0.461], ["Si", 0.4707, 0.2167, 0.6478], ["Si", 0.4687, 0.5616, 0.2515], ["Zr", 0.8248, 0.4091, 0.2733], ["O", 0.3321, 0.5516, 0.2792], ["O", 0.4865, 0.1603, 0.5953], ["O", 0.7274, 0.9069, 0.7799], ["O", 0.3863, 0.3188, 0.5522], ["O", 0.8021, 0.2259, 0.2943], ["O", 0.4047, 0.94, 0.7513], ["O", 0.1137, 0.8463, 0.6684], ["O", 0.7988, 0.3051, 0.713], ["O", 0.1143, 0.2329, 0.5605], ["O", 0.2872, 0.4532, 0.8007], ["O", 0.748, 0.4607, 0.3287], ["Zr", 0.0173, 0.1603, 0.8584], ["Zr", 0.1681, 0.494, 0.3226], ["O", 0.198, 0.7048, 0.7863], ["O", 0.579, 0.2733, 0.5068], ["O", 0.3111, 0.7492, 0.5206], ["O", 0.3495, 0.9569, 0.3442], ["O", 0.8725, 0.905, 0.6322], ["O", 0.5673, 0.4547, 0.3948], ["O", 0.2762, 0.1476, 0.3504], ["Si", 0.2228, 0.2717, 0.6636], ["O", 0.6012, 0.7227, 0.2624], ["O", 0.0431, 0.2184, 0.7904], ["O", 0.874, 0.4845, 0.4991], ["O", 0.5269, 0.0176, 0.5249], ["O", 0.733, 0.4644, 0.5755], ["O", 0.3149, 0.2661, 0.4401], ["Zr", 0.6843, 0.019, 0.4595], ["O", 0.0754, 0.4503, 0.7531], ["O", 0.7454, 0.4916, 0.8716], ["O", 0.1882, 0.6575, 0.6919], ["Si", 0.4696, 0.1296, 0.5371], ["O", 0.3415, 0.5559, 0.8913], ["O", 0.657, 0.7444, 0.7008], ["O", 0.7779, 0.1511, 0.403], ["O", 0.4188, 0.8454, 0.8433], ["Si", 0.1352, 0.9521, 0.5204], ["O", 0.586, 0.3852, 0.656], ["O", 0.5132, 0.8631, 0.3193], ["O", 0.8784, 0.0829, 0.5683], ["O", 0.4578, 0.74, 0.7634], ["O", 0.4743, 0.8893, 0.4172], ["O", 0.8093, 0.1977, 0.4996], ["O", 0.3159, 0.4065, 0.3635], ["O", 0.9259, 0.8551, 0.758], ["O", 0.0684, 0.1436, 0.649], ["O", 0.8386, 0.9771, 0.4513], ["Si", 0.4778, 0.5296, 0.3811], ["Si", 0.9982, 0.0587, 0.5978], ["Zr", 0.8835, 0.1545, 0.3401], ["O", 0.6189, 0.6215, 0.6051], ["H", 0.119, 0.25, 0.2745], ["H", 0.99, 0.6318, 0.1984], ["H", 0.4223, 0.4324, 0.1875], ["H", 0.8279, 0.555, 0.1881], ["H", 0.8536, 0.2797, 0.884], ["H", 0.3732, 0.8812, 0.8641], ["H", 0.3814, 0.6497, 0.8782], ["H", 0.7411, 0.5219, 0.9044]]}, "structure_after_r2scan": {"lattice_angstrom": [[11.0, 0.0, 0.0], [-5.5, 9.526, 0.0], [0.0, 0.0, 27.176]], "sites_fractional": [["Mo", 0.1911, 0.7011, 0.0419], ["S", 0.8573, 0.3692, 0.9845], ["S", 0.8582, 0.367, 0.0994], ["Mo", 0.3581, 0.0354, 0.0417], ["S", 0.024, 0.7012, 0.9847], ["S", 0.0257, 0.7026, 0.0996], ["Mo", 0.1921, 0.2016, 0.041], ["S", 0.8572, 0.8668, 0.9845], ["S", 0.8583, 0.8693, 0.0996], ["Mo", 0.3582, 0.5352, 0.0414], ["S", 0.0243, 0.1998, 0.9836], ["S", 0.0251, 0.2014, 0.0984], ["Mo", 0.5249, 0.8683, 0.0415], ["S", 0.1905, 0.5349, 0.9844], ["S", 0.1911, 0.5339, 0.0992], ["Mo", 0.5241, 0.3674, 0.0423], ["S", 0.1911, 0.0341, 0.9839], ["S", 0.1922, 0.0365, 0.0992], ["Mo", 0.6911, 0.7021, 0.0425], ["S", 0.3602, 0.3696, 0.9841], ["S", 0.3564, 0.3675, 0.0983], ["Mo", 0.8573, 0.0342, 0.0415], ["S", 0.5259, 0.702, 0.9843], ["S", 0.5237, 0.7022, 0.0993], ["Mo", 0.6907, 0.2014, 0.0417], ["S", 0.3575, 0.8678, 0.9842], ["S", 0.3584, 0.8685, 0.099], ["Mo", 0.8582, 0.5349, 0.0425], ["S", 0.5245, 0.2019, 0.9842], ["S", 0.5242, 0.201, 0.0997], ["Mo", 0.0248, 0.8688, 0.042], ["S", 0.6914, 0.5354, 0.9857], ["S", 0.6905, 0.5343, 0.1002], ["Mo", 0.0244, 0.368, 0.0413], ["S", 0.6909, 0.035, 0.984], ["S", 0.6912, 0.0347, 0.0991], ["Zr", 0.0803, 0.603, 0.5339], ["O", 0.8852, 0.2379, 0.8785], ["Si", 0.4073, 0.8401, 0.3642], ["O", 0.8007, 0.6031, 0.6615], ["O", 0.9094, 0.9572, 0.8512], ["O", 0.0166, 0.3633, 0.3791], ["O", 0.3572, 0.8883, 0.6545], ["O", 0.522, 0.8331, 0.5944], ["O", 0.0681, 0.9715, 0.5741], ["O", 0.641, 0.4512, 0.7808], ["Zr", 0.4538, 0.4174, 0.4852], ["Si", 0.089, 0.5998, 0.7457], ["Si", 0.7191, 0.4352, 0.5176], ["O", 0.5449, 0.2032, 0.368], ["Si", 0.5961, 0.8317, 0.7427], ["O", 0.7142, 0.6914, 0.8276], ["Si", 0.9743, 0.2307, 0.5343], ["Si", 0.659, 0.3673, 0.3778], ["Zr", 0.741, 0.4312, 0.7229], ["Si", 0.2778, 0.3777, 0.5629], ["O", 0.288, 0.6728, 0.3756], ["Si", 0.8163, 0.8499, 0.8087], ["Si", 0.4054, 0.1098, 0.3346], ["O", 0.0835, 0.0086, 0.4776], ["O", 0.7622, 0.3765, 0.4208], ["O", 0.0299, 0.2288, 0.4744], ["O", 0.3152, 0.2089, 0.6592], ["O", 0.5004, 0.1391, 0.691], ["Si", 0.3298, 0.4423, 0.8543], ["O", 0.4998, 0.4323, 0.2756], ["Zr", 0.9273, 0.7837, 0.6982], ["Si", 0.6418, 0.5202, 0.8329], ["Si", 0.0059, 0.0802, 0.451], ["Si", 0.678, 0.5184, 0.621], ["O", 0.779, 0.9336, 0.3249], ["O", 0.6582, 0.3429, 0.2319], ["O", 0.4346, 0.1588, 0.2786], ["O", 0.0206, 0.392, 0.5492], ["O", 0.0407, 0.5106, 0.285], ["O", 0.0836, 0.2632, 0.3038], ["Si", 0.4731, 0.848, 0.5403], ["O", 0.5556, 0.8134, 0.498], ["O", 0.2753, 0.4096, 0.6215], ["Zr", 0.9221, 0.3546, 0.4435], ["Si", 0.4572, 0.9778, 0.7001], ["O", 0.2079, 0.2953, 0.8772], ["Si", 0.4937, 0.299, 0.2417], ["O", 0.4448, 0.5626, 0.4341], ["Si", 0.35, 0.8107, 0.7913], ["Si", 0.2469, 0.2317, 0.3887], ["O", 0.3057, 0.0462, 0.5235], ["O", 0.1345, 0.6808, 0.6031], ["O", 0.2027, 0.3356, 0.7123], ["O", 0.9467, 0.6109, 0.7371], ["O", 0.9018, 0.5624, 0.2124], ["O", 0.08, 0.7844, 0.5164], ["O", 0.0717, 0.1373, 0.3951], ["O", 0.3296, 0.4984, 0.5193], ["O", 0.579, 0.6645, 0.3538], ["Si", 0.6275, 0.7957, 0.3142], ["Si", 0.1937, 0.7633, 0.6533], ["O", 0.6603, 0.5287, 0.4939], ["O", 0.44, 0.5243, 0.1944], ["Si", 0.1474, 0.3603, 0.7643], ["O", 0.4844, 0.4582, 0.8546], ["Zr", 0.6482, 0.7949, 0.6341], ["O", 0.4002, 0.2754, 0.1952], ["Zr", 0.3415, 0.665, 0.456], ["O", 0.5853, 0.9395, 0.7016], ["O", 0.1305, 0.5507, 0.4635], ["Si", 0.461, 0.216, 0.6486], ["Si", 0.4683, 0.553, 0.2523], ["Zr", 0.8253, 0.4009, 0.2737], ["O", 0.3354, 0.5461, 0.2819], ["O", 0.4832, 0.1586, 0.5973], ["O", 0.7167, 0.906, 0.7833], ["O", 0.4, 0.3369, 0.5535], ["O", 0.8026, 0.2175, 0.2953], ["O", 0.3834, 0.9396, 0.7537], ["O", 0.11, 0.8439, 0.6724], ["O", 0.7799, 0.2945, 0.7235], ["O", 0.1279, 0.2387, 0.5537], ["O", 0.2872, 0.4487, 0.7971], ["O", 0.7507, 0.45, 0.3307], ["Zr", 0.006, 0.1669, 0.8604], ["Zr", 0.1688, 0.4847, 0.3243], ["O", 0.183, 0.7039, 0.7902], ["O", 0.5791, 0.2708, 0.5089], ["O", 0.3113, 0.7442, 0.5236], ["O", 0.3527, 0.9449, 0.3462], ["O", 0.8628, 0.8943, 0.6364], ["O", 0.5658, 0.4396, 0.3961], ["O", 0.2801, 0.1352, 0.3541], ["Si", 0.2135, 0.2777, 0.6601], ["O", 0.602, 0.7145, 0.2623], ["O", 0.0413, 0.2135, 0.7905], ["O", 0.8763, 0.4781, 0.5016], ["O", 0.5234, 0.0142, 0.5275], ["O", 0.7336, 0.4632, 0.5772], ["O", 0.315, 0.2593, 0.4427], ["Zr", 0.6869, 0.0131, 0.4609], ["O", 0.065, 0.447, 0.7575], ["O", 0.7351, 0.4828, 0.8699], ["O", 0.1806, 0.6536, 0.6957], ["Si", 0.4681, 0.1271, 0.5392], ["O", 0.3313, 0.5695, 0.8851], ["O", 0.6334, 0.7392, 0.7047], ["O", 0.7794, 0.1417, 0.4038], ["O", 0.4054, 0.8583, 0.8468], ["Si", 0.1332, 0.9481, 0.523], ["O", 0.5829, 0.3818, 0.6571], ["O", 0.5154, 0.8498, 0.3226], ["O", 0.8862, 0.0783, 0.568], ["O", 0.4444, 0.746, 0.7692], ["O", 0.4751, 0.8762, 0.4202], ["O", 0.8108, 0.19, 0.5015], ["O", 0.3175, 0.3947, 0.3643], ["O", 0.9132, 0.8499, 0.7626], ["O", 0.0617, 0.1441, 0.6466], ["O", 0.839, 0.9689, 0.452], ["Si", 0.4811, 0.5186, 0.38], ["Si", 0.9826, 0.0349, 0.6022], ["Zr", 0.8842, 0.1453, 0.3403], ["O", 0.6111, 0.6146, 0.6067], ["H", 0.1189, 0.2413, 0.2747], ["H", 0.9955, 0.6239, 0.2003], ["H", 0.417, 0.4218, 0.1888], ["H", 0.834, 0.5491, 0.1872], ["H", 0.8361, 0.2892, 0.875], ["H", 0.3533, 0.8796, 0.8703], ["H", 0.3953, 0.6656, 0.876], ["H", 0.7382, 0.5088, 0.904]]}, "definitions": "The barrier for holes is the channel's valence edge less the insulator's, and that for electrons is the insulator's conduction edge less the channel's. By our own rule, the glass's valence edge passes over one filled level for every 20 anions, which in oxides usually puts it 0.2 to 0.7 eV under the highest, and with nitrogen can put it further. Its conduction edge passes over up to as many empty levels that are spread over fewer than ten atoms.", "run_times": ["r²SCAN and HSE06 on the channel in our DFT code, 2 runs (3 to 12 atoms): 8 to 30 s each on 16 vCPUs (AMD EPYC, Intel Xeon).", "melt, quench and vibrations of the glass with PET-MAD, 6 runs (111 atoms): 1,100 to 2,789 s each on 4 vCPUs (AMD EPYC, Intel Xeon).", "r²SCAN relaxation of the glass in our DFT code, 6 runs (111 atoms): 137 to 367 s each on 16 vCPUs (AMD EPYC, Intel Xeon).", "levels of the glass in our DFT code, once with HSE06 and twice with dielectric-dependent PBE0, 6 runs (111 atoms): 236 to 490 s each on 16 vCPUs (AMD EPYC, Intel Xeon).", "melt and quench of the film with PET-MAD, 16 runs (132 atoms): 725 to 1,643 s each on 4 vCPUs (AMD EPYC, Intel Xeon).", "relaxation of the sheet on the film with PET-MAD and D3, 16 runs (168 atoms): 582 to 965 s each on 4 vCPUs (AMD EPYC).", "r²SCAN+rVV10 relaxation of the stack in our DFT code, 16 runs (168 atoms): 53 to 144 s each on 16 vCPUs (AMD EPYC, Intel Xeon)."]}